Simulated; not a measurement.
{"formula": "YAg3F7", "space_group": "Cm", "property": "phonon spectrum", "method": {"name": "harmonic phonons by finite displacements in r²SCAN", "program": "Our DFT code for the forces and phonopy 4.13 for the dynamical matrices, with our own scripts for the force constants, their interpolation and the sums", "known_error": "In our tests of r²SCAN, 11 of 136 crystals with a measured structure had an imaginary mode, and in 7 crystals whose lowest mode was at 20i to 73i cm⁻¹, VASP's lay within 9 cm⁻¹ of it. Those tests had phonopy's usual interpolation, and not this one, which hasn't been tested against measurement. It's least sure for the softest sound waves, which it can make too stiff or too soft, above all in layers, chains or molecules."}, "notes": ["The force constants are from frozen waves at 6 distinct wavevectors, on a superlattice that is at least 11 Å across.", "The electrons are smeared by 0.15 eV, which weakens any anomaly that comes from the Fermi surface.", "The zone's boundary is listed only where a wave doubles the cell.", "The k-points can move a metal's low modes far: in our tests a denser mesh raised one by half in one metal, and made a large imaginary one real in another.", "The spectrum is that of this magnetic state, and weak moments that the real metal lacks could hide an instability.", "A negative frequency is an imaginary one.", "Wavevectors q are in the reciprocal axes of the conventional cell.", "The remaining notes are on the crystal's structure and ground state.", "Without a U, r²SCAN can turn an insulating oxide or halide with moments into a metal.", "r²SCAN can give a metal moments that are too large, or that the real one lacks, and can choose the wrong order."], "caution": "Some of these results are doubtful; see the notes after them.", "values": {"has_imaginary_modes": true, "most_imaginary_frequency_cm-1": -68, "most_imaginary_at": "q = (0, 0, 1/2)", "highest_frequency_cm-1": 452, "optical_frequencies_at_gamma_cm-1": [48, 55, 61, 64, 71, 82, 85, 106, 106, 123, 146, 147, 163, 166, 187, 198, 201, 225, 233, 239, 256, 258, 289, 300, 315, 337, 345, 349, 381, 452], "frequencies_at_zone_boundary_cm-1": {"q = (0, 0, 1/2)": [-68, 24, 30, 45, 47, 60, 64, 66, 80, 86, 101, 108, 113, 127, 139, 159, 164, 178, 197, 205, 214, 222, 238, 258, 283, 288, 294, 316, 329, 347, 375, 379, 449], "q = (1, 0, 0)": [-29, 40, 42, 51, 56, 60, 66, 75, 92, 93, 106, 122, 127, 139, 150, 169, 172, 182, 199, 214, 224, 241, 257, 280, 283, 284, 291, 315, 320, 347, 351, 365, 438], "q = (1/2, 1/2, 1/2)": [-22, 26, 40, 52, 59, 64, 74, 78, 96, 103, 104, 118, 120, 134, 146, 164, 168, 188, 192, 200, 203, 227, 240, 261, 275, 286, 302, 313, 325, 336, 362, 373, 448], "q = (1/2, 1/2, 0)": [-18, 41, 45, 49, 52, 62, 77, 83, 87, 97, 106, 114, 129, 143, 150, 160, 164, 186, 200, 214, 220, 232, 243, 261, 274, 292, 308, 308, 332, 340, 354, 363, 446], "q = (1, 0, 1/2)": [11, 39, 43, 46, 63, 64, 75, 77, 98, 102, 109, 122, 126, 147, 152, 158, 166, 178, 182, 204, 225, 234, 237, 264, 288, 289, 301, 320, 323, 334, 345, 374, 445]}, "dispersion_cm-1": {"(ζ, 0, 0)": {"ζ = 0": [0, 0, 0, 48, 55, 61, 64, 71, 82, 85, 106, 107, 123, 146, 147, 163, 166, 187, 198, 201, 225, 233, 239, 256, 258, 289, 300, 315, 337, 345, 349, 381, 452], "ζ = 1/2*": [21, 40, 46, 50, 56, 61, 70, 71, 91, 93, 111, 114, 121, 149, 149, 160, 168, 187, 189, 206, 222, 244, 246, 265, 272, 293, 296, 314, 332, 346, 350, 360, 447], "ζ = 1": [-29, 40, 42, 51, 56, 60, 66, 75, 92, 93, 106, 122, 127, 139, 150, 169, 172, 182, 199, 214, 224, 241, 257, 280, 283, 284, 291, 315, 320, 347, 351, 365, 438]}, "(0, ζ, 0)": {"ζ = 0": [0, 0, 0, 48, 55, 61, 64, 71, 82, 85, 106, 107, 123, 146, 147, 163, 166, 187, 198, 201, 225, 233, 239, 256, 258, 289, 300, 315, 337, 345, 349, 381, 452], "ζ = 1/2*": [21, 38, 44, 50, 56, 57, 74, 78, 88, 97, 113, 115, 130, 137, 153, 162, 173, 186, 193, 204, 227, 229, 243, 264, 274, 295, 296, 308, 335, 342, 348, 373, 442], "ζ = 1": [-29, 40, 42, 51, 56, 60, 66, 75, 92, 93, 106, 122, 127, 139, 150, 169, 172, 182, 199, 214, 224, 241, 257, 280, 283, 284, 291, 315, 320, 347, 351, 365, 438]}, "(0, 0, ζ)": {"ζ = 0": [0, 0, 0, 48, 55, 61, 64, 71, 82, 85, 106, 107, 123, 146, 147, 163, 166, 187, 198, 201, 225, 233, 239, 256, 258, 289, 300, 315, 337, 345, 349, 381, 452], "ζ = 1/4*": [-23, 19, 23, 43, 50, 53, 67, 69, 88, 88, 107, 111, 114, 129, 139, 159, 177, 182, 190, 197, 222, 226, 244, 255, 274, 285, 302, 309, 332, 345, 364, 380, 450], "ζ = 1/2": [-68, 24, 30, 45, 47, 60, 64, 66, 80, 86, 101, 108, 113, 127, 139, 159, 164, 178, 197, 205, 214, 222, 238, 258, 283, 288, 294, 316, 329, 347, 375, 379, 449]}}, "density_of_states": {"bin_width_cm-1": 25, "percent_of_modes": [2, 7, 11, 8, 8, 7, 7, 6, 6, 6, 4, 7, 5, 6, 5, 1, 0, 3, 0], "percent_imaginary": 1.6}, "mean_frequency_cm-1": null, "zero_point_energy_meV_per_atom": null, "vibrational_entropy_J_per_K_mol_atoms": null, "isochoric_heat_capacity_J_per_K_mol_atoms": null}, "structure": {"cell": {"a": 8.05, "b": 7.636, "c": 6.444, "beta": 122.92}, "sites": [["Ag", "2a", 0, 0, 0], ["Ag", "4b", 0.0059, 0.2676, 0.4922], ["Y", "2a", 0.4503, 0, 0.9572], ["F", "2a", 0.1223, 0, 0.6839], ["F", "2a", 0.3344, 0, 0.213], ["F", "2a", 0.6806, 0, 0.8762], ["F", "4b", 0.1118, 0.2884, 0.2317], ["F", "4b", 0.3825, 0.2403, 0.7298]], "relaxed_in": "r²SCAN", "starting_structure": "a calculated one from the Alexandria database"}, "ground_state": {"method": "r²SCAN", "program": "our DFT code", "energy_above_hull_meV_per_atom": 70, "magnetic_order": "ferromagnetic", "kind_of_order_is_decided_in_this_method": false}, "notes_on_the_results": {"notes": ["For the interpolation, each force constant is shared among its pair's periodic images, with weights that fall as the seventh power of their distance, and the shares are then adjusted to meet Born and Huang's conditions of rotational invariance and zero stress. That leaves the modes at the superlattice's own wavevectors as they were calculated.", "The imaginary modes weren't calculated again with more k-points, although too few can make one where the bands are steep.", "There are imaginary modes at 4 of the 6 wavevectors that were calculated. The lowest calculated mode is 68i cm⁻¹ at q = (0, 0, 1/2). It has 87% of its kinetic energy on F and 12% on Ag. F moves furthest. So in r²SCAN the crystal would distort at 0 K, but that functional can invent such a mode in a magnetic metal. In our test it gave a stable ferromagnet (hcp Co) a mode of about 250i cm⁻¹ in two codes, where PBEsol has a real one at 266 cm⁻¹.", "The sums over the modes don't count as values, since they need every mode to be real. With every imaginary mode, which is 1.6% of all, taken as a real one of the same size, the sums over the zone give a mean frequency of 185 cm⁻¹, a zero-point energy of 34.5 meV per atom, and at 298 K an entropy of 34.9 and a heat capacity of 22.9 J/(K·mol of atoms). The lowest gap in the spectrum runs from 381 to 438 cm⁻¹.", "It's calculated as a metal, without LO–TO splitting, so if the real crystal has a gap, the top of each band of modes may be too low.", "The forces are those of its calculated ferromagnetic order at 0 K.", "The dispersion's lines are in the reciprocal axes of the conventional cell, and run from Γ up to the wave that doubles the primitive cell. A point with * is interpolated, which is least sure for the lowest branches, and can make a real mode imaginary, or an imaginary one real.", "The remaining notes are on the crystal's structure and ground state.", "Started from a learned potential's guess instead, DFT relaxes the crystal into another form, with space group Cm and 15.08 Å³ per atom, which is 5 meV per atom lower, and which the energy above the hull doesn't count.", "The magnetic order is undecided, since the lowest states are too close to rank with confidence.", "The ground state's Fermi level lies about 0.2 eV below a gap of about 2.3 eV, with 1 hole between them for every 11 atoms."]}, "run_times": {"this_property": ["Our DFT code, r²SCAN single point, 162 runs (spin-polarised): from 30 s (11 atoms, 384 k-points) to 1.7 min (22 atoms, 192 k-points) on 16 vCPUs (AMD EPYC), summing to 3.2 h.", "phonopy, phonon spectrum and thermal properties from given force constants (11 atoms): 2 s on 4 vCPUs (AMD EPYC).", "phonopy, phonon spectrum and thermal properties from given force constants (11 atoms): 3 s on 1 vCPU (Intel Xeon).", "phonopy, phonon density of states from given force constants (11 atoms): 1 s on 1 vCPU (Intel Xeon).", "phonopy, phonon dispersion from given force constants (11 atoms): 1 s on 1 vCPU (Intel Xeon).", "Together these used 52 vCPU-hours."]}}